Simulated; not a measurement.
{"formula": "CdNp4O12", "space_group": "C2/m", "property": "electric field gradients and quadrupole couplings", "method": {"name": "r²SCAN+U (U = 1 eV on Np)", "program": "dft", "known_error": "In our tests on 74 crystals, none a known magnet or with a U, 83 quadrupole couplings lay typically 10% from the measured ones, but small ones can be far off, and in four salts with nearly degenerate d orbitals Fe's Mössbauer splittings were mostly 1.6 to 3 times too large."}, "notes": ["The gradients are for atoms at rest. Vzz is the tensor's principal value of largest size. A coupling is the size of eQVzz/h, for the isotope's tabulated quadrupole moment Q (Stone, IAEA, INDC(NDS)-0833, 2021). A site's number counts its element's sites in the structure's order.", "Spin–orbit coupling is left out, which can move the gradients at and beside Np. In our tests it moved some heavy elements' by next to nothing, and Bi's in Bi₂Se₃ by over half.", "The gradients are those of the magnetic state, whose order, uneven filling of the orbitals or slight distortion can give a site a gradient or an asymmetry that the structure's symmetry forbids. Where it makes a site's atoms differ, the largest is given. An NQR line leaves out the hyperfine field of that order, which would split it.", "The remaining notes are on the crystal's structure and ground state.", "The ground state's moments on neptunium are the spins alone, without the orbital moments that spin–orbit coupling brings. The real moments on neptunium, and their order, may be quite different, or they may vanish.", "With spin–orbit coupling a gap in r²SCAN+U is usually too narrow, so it needn't be nearer the real one than the gap without.", "r²SCAN+U can choose the wrong magnetic order, or give one to a crystal that really has none.", "With a U, an order of the f orbitals can distort a crystal far more than it really does."], "caution": "Some of these results are doubtful; see the notes after them.", "structure": {"cell": {"a": 11.361, "b": 8.072, "c": 8.168, "beta": 133.25}, "sites": [["Cd", "2a", 0, 0, 0], ["Np", "4e", 0.25, 0.25, 0], ["Np", "4f", 0.25, 0.25, 0.5], ["O", "4i", 0.2808, 0, 0.5702], ["O", "4i", 0.2928, 0, 0.005], ["O", "8j", 0.0122, 0.1918, 0.8103], ["O", "8j", 0.2176, 0.2893, 0.7205]], "relaxed_in": "r²SCAN+U (U = 1 eV on Np)", "starting_structure": "a calculated one from the Alexandria database"}, "values": {"sites": {"Cd": {"Vzz_1e21_V_per_m2": 20.4, "asymmetry": 0.08}, "Np1": {"Vzz_1e21_V_per_m2": null}, "Np2": {"Vzz_1e21_V_per_m2": null}, "O1": {"Vzz_1e21_V_per_m2": 4.38, "asymmetry": 0.55, "Vzz_axis": "along b (towards a neighbouring Np)", "isotope": "17O", "quadrupole_coupling_size_MHz": 2.71, "highest_NQR_line_MHz": 0.773}, "O2": {"Vzz_1e21_V_per_m2": 5.02, "asymmetry": 0.16, "Vzz_axis": "along b", "isotope": "17O", "quadrupole_coupling_size_MHz": 3.11, "highest_NQR_line_MHz": 0.927}, "O3": {"Vzz_1e21_V_per_m2": -4.23, "asymmetry": 0.51, "Vzz_axis": "at 89° to its shortest bond (to Np)", "isotope": "17O", "quadrupole_coupling_size_MHz": 2.62, "highest_NQR_line_MHz": 0.751}, "O4": {"Vzz_1e21_V_per_m2": 4.15, "asymmetry": 0.36, "Vzz_axis": "along c (towards a neighbouring Np)", "isotope": "17O", "quadrupole_coupling_size_MHz": 2.57, "highest_NQR_line_MHz": 0.752}}}, "ground_state": {"method": "r²SCAN+U", "program": "dft", "energy_above_hull_meV_per_atom": 88, "magnetic_order": "antiferromagnetic"}, "notes_on_the_results": {"notes": ["In 10²¹ V/m², Vzz comes out as −14.5 (asymmetry 0.91) at Np1 and +24.3 (asymmetry 0.82) at Np2. That isn't given as a value, since the f shell may be partly filled, and this calculation can't be relied on for which of its orbitals are filled.", "By Löwdin's projections, O1's p orbital along the axis of Vzz holds 1.44 electrons, and the two across it 1.62 each on average; O2's p orbital along the axis of Vzz holds 1.43 electrons, and the two across it 1.61 each on average; O3's p orbital along the axis of Vzz holds 1.67 electrons, and the two across it 1.57 each on average. These counts move charge from anions to cations, so they compare only between sites with like neighbours, and to about 0.03 electron. In our tests an imbalance of under 0.2 electron followed the gradient poorly.", "Where the asymmetry is near 1, Vzz's sign and axis say little.", "The remaining notes are on the crystal's structure and ground state.", "The crystal's relaxation began in space group Immm with 17 atoms in the primitive cell, and didn't keep that symmetry.", "The electrons with a U may settle in several states, and this is the lowest that a search found in this cell."]}, "run_times": {"this_property": ["r²SCAN+U single point with electric field gradients (17 atoms, 180 k-points, spin-polarised): 2.6 min on 16 vCPUs (Intel Xeon).", "r²SCAN+U single point (17 atoms, 180 k-points, spin-polarised): 2.2 min on 16 vCPUs (Intel Xeon).", "Together these used 78 vCPU-minutes."]}}